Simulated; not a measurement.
{"formula": "NaTm(SO4)2", "space_group": "P2_1/m", "property": "band gap under pressure", "method": {"name": "r²SCAN, from cells of slightly less and more volume with the shape and atoms relaxed, at 0 K", "program": "our DFT code", "known_error": "In our tests of r²SCAN on nine mostly stiff crystals without moments, the gap's dE/d ln V was on average 1.0 eV from the measured one and its dE/dP 7 meV per GPa, though a soft crystal's error per GPa can be many times that; none of those tests used our PAW files with 4f in the core."}, "notes": ["With 4f held in the core, the band edges are those of the other electrons, and the real crystal may have a 4f level between them.", "The remaining notes are on the crystal's structure and ground state.", "Tm is calculated as trivalent, with its 4f electrons held in the core, so their moment and levels are left out. Its PAW file is pslibrary's, regenerated with an added f projector that was set by agreement with VASP.", "Tm's empty 4f level may really lie below the conduction band, and narrow the gap.", "The gap in r²SCAN is usually too narrow, unless a real 4f level lies inside it."], "caution": "Some of these results are doubtful; see the notes after them.", "structure": {"cell": {"a": 4.629, "b": 6.806, "c": 9.547, "beta": 97.4}, "sites": [["Na", "2e", 0.1234, 0.25, 0.3499], ["Tm", "2e", 0.1455, 0.25, 0.8215], ["S", "2e", 0.6367, 0.25, 0.0719], ["S", "2e", 0.6604, 0.25, 0.5938], ["O", "2e", 0.3153, 0.25, 0.0606], ["O", "2e", 0.3544, 0.25, 0.625], ["O", "2e", 0.6632, 0.25, 0.4423], ["O", "2e", 0.7056, 0.25, 0.9228], ["O", "4f", 0.1823, 0.5787, 0.3349], ["O", "4f", 0.24, 0.5749, 0.8527]], "relaxed_in": "r²SCAN", "starting_structure": "a calculated one from the Materials Project"}, "values": {"gap_slope_with_pressure_meV_per_GPa": -32.0, "gap_slope_with_log_volume_eV": 1.16, "least_direct_gap_slope_with_log_volume_eV": null, "hydrostatic_bulk_modulus_GPa": 36.4}, "ground_state": {"method": "r²SCAN", "program": "our DFT code", "energy_above_hull_meV_per_atom": 0, "band_gap_eV": 6.6, "magnetic_order_without_4f_moments": "none"}, "notes_on_the_results": {"notes": ["With 2% less and more volume (steps of 0.02 in ln V), and the shape and atoms relaxed, the pressure changes by +0.81 and −0.65 GPa, which is a bulk modulus of 36.4 GPa. Each 1% of volume changes a by 0.27%, b by 0.07% and c by 0.68%, and the angles too.", "The r²SCAN gap changes by −23 meV when squeezed and by +24 meV when stretched, so dE/d ln V is 1.16 eV and dE/dP is −32.0 meV per GPa.", "The least direct gap changes by −32 meV when squeezed and by +20 meV when stretched. Those make no single slope. The squeezed side alone gives a dE/d ln V of 1.62 eV and the stretched side 0.99, and neither counts as a result.", "The remaining notes are on the crystal's structure and ground state.", "An estimate puts this formula's other structure higher. It rests on a stored DFT result in VASP's r²SCAN, shifted by a fit to the scale of our DFT code's r²SCAN. Only the shift depends on a structure that a learned potential relaxed."]}, "run_times": {"this_property": ["Our DFT code, r²SCAN relaxation in a fixed cell, 9 runs (24 atoms, 126 k-points): from 18 s (4 steps) to 46 s (7 steps) on 16 vCPUs (AMD EPYC), summing to 4.5 min.", "Our DFT code, r²SCAN single point with band energies, 3 runs (24 atoms): from 12 s (30 k-points, bands at 49 k-points) to 14 s (30 k-points, bands at 65 k-points) on 16 vCPUs (AMD EPYC), summing to 40 s.", "Together these used 82 vCPU-minutes."]}}